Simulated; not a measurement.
{"material": "amorphous Si₄₇B₂₉Al₁₆Ge₈ oxide", "nominal_atomic_percent": {"Al": 5.77, "B": 10.45, "Ge": 2.88, "O": 63.96, "Si": 16.94}, "how_its_cells_were_made": "The learned potential PET-MAD-S 1.6 cooled 6 melts of about 100 atoms (starting temperature 4000 to 4500 K) at 110 to 120 K/ps, with its pressure corrected to DFT's, to 45% of their starting temperature, and then to 300 K in a few ps. VASP, in r²SCAN+rVV10 without spin, then relaxed each glass's atoms and volume at 0 K. Springs kept the hot anions from pairing. So fast a quench leaves more disorder than a real glass has, and the composition may really crystallise or unmix.", "cell": "Number 1 of 6. One cell's values scatter about the glass's.", "atoms_in_the_cell": {"Al": 6, "B": 10, "Ge": 3, "O": 64, "Si": 17}, "structure": {"method": "A learned potential's quench, last relaxed in r²SCAN+rVV10 by our DFT code.", "cubic_cell_side_angstrom": 11.071, "positions_angstrom": {"Al": [[1.94, 5.97, 3.86], [3.21, 9.56, 8.07], [2.88, 2.14, 10.63], [10.97, 4.33, 3.93], [7.65, 2.82, 1.03], [4.87, 10.1, 3.84]], "B": [[5.6, 3.38, 7.29], [8.57, 2.97, 3.24], [8.59, 10.62, 6.36], [10.14, 7.43, 10.49], [6.64, 7.19, 7.61], [2.44, 7.11, 7.01], [6.56, 9.11, 6.02], [0.13, 6.19, 6.14], [7.18, 6.39, 4.19], [5.35, 1.08, 0.44]], "Ge": [[8.84, 7.58, 6.16], [8.01, 2.33, 6.45], [8.12, 9.21, 0.42]], "O": [[6.06, 9.89, 5.12], [4.99, 6.81, 1.01], [3.33, 10.0, 4.59], [10.88, 0.63, 1.29], [6.03, 8.05, 6.7], [2.56, 8.46, 6.54], [8.59, 3.86, 0.08], [7.34, 7.97, 1.3], [3.5, 6.73, 7.76], [7.17, 5.17, 4.82], [7.75, 0.6, 6.5], [7.98, 6.9, 7.5], [4.85, 0.6, 3.08], [2.52, 5.85, 1.12], [2.98, 7.89, 10.77], [3.88, 2.13, 9.26], [8.56, 10.45, 1.62], [0.34, 5.85, 4.71], [11.03, 4.83, 0.51], [6.31, 6.55, 3.18], [9.45, 3.96, 3.3], [3.22, 4.99, 4.44], [4.17, 1.77, 0.89], [2.28, 0.38, 2.11], [5.21, 3.35, 4.57], [10.12, 0.21, 3.78], [6.51, 1.73, 0.4], [4.67, 9.2, 9.03], [2.11, 3.39, 0.41], [1.14, 4.74, 2.72], [1.02, 0.78, 5.78], [0.94, 3.03, 7.4], [9.55, 2.64, 7.07], [6.97, 3.57, 7.1], [1.8, 0.81, 10.62], [3.16, 2.67, 3.11], [5.96, 6.55, 8.57], [2.9, 2.66, 5.71], [0.42, 7.39, 10.29], [10.52, 7.51, 6.26], [7.18, 9.65, 10.09], [9.62, 8.66, 10.81], [3.47, 0.1, 7.51], [4.8, 4.4, 7.7], [8.73, 1.87, 2.3], [2.37, 7.6, 3.99], [5.15, 2.14, 7.0], [5.84, 0.42, 8.72], [1.43, 6.29, 6.77], [10.39, 5.13, 6.72], [9.35, 6.32, 10.37], [0.43, 3.0, 4.81], [1.17, 9.55, 0.57], [0.75, 9.5, 4.75], [8.07, 7.36, 4.6], [9.91, 10.62, 6.24], [5.11, 10.87, 0.05], [5.21, 8.92, 2.63], [10.3, 4.09, 9.16], [1.77, 9.27, 8.98], [8.0, 9.32, 6.36], [4.03, 5.53, 10.02], [7.17, 3.57, 2.62], [7.81, 2.65, 4.63]], "Si": [[1.28, 0.06, 0.85], [1.56, 8.57, 10.4], [5.69, 10.22, 9.72], [6.64, 3.8, 4.16], [1.44, 4.64, 1.1], [3.59, 1.29, 2.4], [3.65, 6.53, 0.18], [4.49, 1.17, 8.12], [10.58, 3.8, 7.61], [1.33, 2.36, 5.96], [5.92, 7.65, 2.03], [11.04, 10.86, 5.09], [2.25, 8.91, 4.89], [9.62, 0.42, 2.25], [3.57, 3.45, 4.47], [4.54, 5.77, 8.51], [9.79, 4.75, 10.55]]}}, "density": {"method": "The volume that VASP's r²SCAN+rVV10 gave after the learned potential's quench.", "known_error": "It was 4% from the measured density (root mean square) in 45 oxide glasses and dense films.", "g_per_cm3": 2.43}, "thermal_conductivity": {"method": "Calculated by the harmonic theory of Allen and Feldman, in r²SCAN+rVV10 without spin, by our plane-wave PAW DFT code. That relaxed the cell's atoms again at its volume, to 0.003 eV/Å, and found its force constants by perturbation theory, at 500 eV and Γ. They were interpolated to 4×4×4 wavevectors, with the long-ranged forces of the Born charges. A mode's diffusivity sums its couplings to the others by the heat flux, and we gave that sum's delta function a Gaussian's standard deviation of 1.6 meV, which is four spacings of the lower half of the modes. The modes have Bose–Einstein statistics, and the structure is frozen at every temperature. Anharmonicity, the long free paths of sound waves, any electrons' heat and a film's interfaces are left out.", "known_error": "It usually reads low, and it failed its check on films. For about 55 bulk oxide glasses at room temperature, it gave a median 0.8 of the measured value, and 0.65 to 1.1 for eight in ten. About a quarter of those were measured as diffusivities, which we multiplied by our own heat capacities. For 19 oxide and nitride films the median was 0.8 too, but that range was 0.5 to 1.6, and it predicted the changes between one laboratory's films no better than assuming none. In–Zn and In–Ga–Zn oxides read 0.45 to 0.75, and no oxide of Hf or Zr could be checked. Other temperatures are nearly unchecked, and the cold values can be much lower still, as Si₃N₄'s was at 100 K.", "at_300_k_w_per_m_k": 0.826, "along_x_y_and_z_at_300_k_w_per_m_k": [0.908, 0.869, 0.701], "by_temperature_w_per_m_k": {"100 K": 0.431, "150 K": 0.587, "200 K": 0.693, "250 K": 0.769, "300 K": 0.826, "400 K": 0.905, "500 K": 0.955, "600 K": 0.989}}, "dielectric_response": {"method": "Perturbation theory in r²SCAN+rVV10 by our DFT code, on a shifted 2×2×2 mesh, with the ions' part from the harmonic modes at Γ. One soft mode can dominate that part in a cell.", "known_error": "These weren't themselves checked against measurements. In 356 oxide cells both constants were a median 2% above those of a method in VASP, whose static constant erred by about 25% against measured oxides. That one was 1.6 to 1.8 times too high for five of nine films with much La or Zr, and only 0.4 to 0.6 of the four highest measured constants, those of Nb₂O₅, SrTa₂O₆, LaLuO₃ and a bismuth borate.", "electronic_dielectric_constant": 2.31, "static_dielectric_constant": 4.46, "mean_born_charges_e": {"Al": 2.71, "B": 2.28, "Ge": 3.26, "O": -1.63, "Si": 3.27}}, "run_times": ["r²SCAN+rVV10 relaxation, perturbation theory with a field and Allen–Feldman sums in our DFT code (100 atoms): 382 s on 16 vCPUs (AMD EPYC)."]}